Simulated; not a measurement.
{"defect": "interstitial O", "place": "1.6 Å from the electrode's outer plane at interface 2", "stack": "orthorhombic Hf₀.₅Zr₀.₅O₂ between W(001) electrodes", "series": ["Interstitial O, in a stack of orthorhombic Hf₀.₅Zr₀.₅O₂ between W(001) electrodes, by its depth", "Interstitial O at the interface, for orthorhombic Hf₀.₅Zr₀.₅O₂ between electrodes, by the electrode", "Interstitials at interface 2, in a stack of orthorhombic Hf₀.₅Zr₀.₅O₂ between W(001) electrodes, by the element"], "model": "The clean cell has 258 atoms and an area of 133 Å², with sides of 11.4 and 11.7 Å. It repeats the electrode and the oxide with no vacuum, so it's a shorted capacitor with two interfaces, whose outer planes of metal are 18.3 Å apart. The electrode is 6 atomic planes of bcc W(001). It's strained by +3.0% and −1.2% in the plane, to fit the oxide, which has r²SCAN's lattice. The oxide has its exact formula, with no further oxygen for the electrode. Its interior is polarised across the layers, from interface 2 towards interface 1, and its planes of Hf and Zr alternate. From interface 1 to 2, its planes of 10 cations have 10, 20, 20, 20, 20, 18 and 12 O atoms before, between and after them. At interface 2 the electrode has drawn O outwards, so that the oxide's outer layers there are rebuilt and have O vacancies of their own. The learned potential PET-MAD annealed its faces from 2200 K, with springs that kept the electrode whole and the layers from mixing. r²SCAN took the lowest of 3 such stacks, tried 14 local disturbances on it (none of the last round lowered it by over 0.06 eV), and relaxed its atoms and period. It is one model, and a real interface has many structures.", "method": "Plane-wave PAW DFT, with waves that fade out about a cutoff of 510 eV and end at 561, a shifted 2×2×1 k-mesh and 0.2 eV of Gaussian smearing, extrapolated to none. The meta-GGA r²SCAN relaxed all the atoms. The screened hybrid HSE06, the meta-GGA LAK and the GGA PBEsol are single points on its structures. Each functional's last run had a search for lower electronic states, and a free spin unless a note says otherwise. A hybrid gives the oxide the widest gap of these, and is the least suited to the metal. The learned potential PET-MAD tried it in 14 voids of this region, and relaxed 29 more starts around the best. r²SCAN relaxed 4 of the resulting forms. Before r²SCAN's lowest form was chosen, another learned potential relaxed 64 distortions of the best so far, and r²SCAN relaxed 1 of the new forms that it gave. The lattice is the clean stack's. Every formation energy includes r²SCAN's step to a 4×4×1 mesh, which is −0.00 eV. The oxide's band edges are its bulk's in the same functional, lined up by the potential at its inner atoms. The cell is neutral, so any charge on the defect comes from the electrodes, whose Fermi level sets it. Every value is for this cell's 7.5 × 10¹³ defects per cm², with no correction to a lone defect. Inside the oxide that density favours smaller charges, lowers a positive defect's levels and raises a negative one's. No value has vibrations or temperature.", "known_errors": "Against 10 measured barriers for electrons, in stacks with stoichiometric interfaces, HSE06 was 1.34 eV off on average (42% of their size), mostly too low. That failed our check, as it did no better between like cases than predicting no change. Against 8 measured barriers for electrons, in stacks with oxidised interfaces, HSE06 was 0.80 eV off on average (25% of their size), mostly too low. That failed our check, as it did no better between like cases than predicting no change. A defect's shift of the barrier had the measured sign in 9 of 9 cases in HSE06, as a median over sites, though 7 of those medians were under 0.1 eV. No formation energy or size of a shift was checked. Where this model's barriers differ from a real gate's, a defect inside the oxide can take another charge there, and its energy differs by about its charge times that. In r²SCAN, doubling the cell's area (at one k-point) lowered the formation energies of charged defects inside the oxide by 0.07 to 0.21 eV in HfO₂ (four cases, averaging 3.5% of their mean size) and by 0.4 to 0.5 eV in SiO₂ (three, 23%). It moved two in amorphous Al₂O₃ by −0.1 and +0.7 eV, the second of which had rebuilt the small cell's glass, and two at an interface by up to 0.06 eV. A harder search, from other random starts, agreed within 0.02 eV in 22 of 23 sampled cases, and lowered one O vacancy in a glass by 1.4 eV (23%). Both used only PET-MAD. Further starts from another learned potential lowered 5 of 50 cases by over 0.1 eV, by a median of 0.4 eV (19%) and up to 4.8, and the method says whether this case had those. No search annealed, so a lower form can still be missed, above all in a glass.", "notes": ["In PBEsol the oxide's inner atoms hold a little charge at the Fermi level, in the tails of the electrode's states or in states of their own."], "conventions": "A formation energy exchanges atoms with O₂ molecules. Edges and peaks count from the Fermi level, and the near atoms' places from the defect, with z rising through the oxide from interface 1 to 2. The barrier runs from the Fermi level to the oxide's conduction edge. The bands' shift fades towards a far electrode because the two are shorted. The barrier's shift follows that of the bands back to the nearer interface, and a positive one raises the electrode's effective work function. A peak is one in the density of Kohn–Sham states on the oxide's atoms near the defect, between −5 and +2.8 eV, and isn't a charge transition level. An orbital of both spins that lay wholly on those atoms would count as two states.", "formation_energy_eV": {"HSE06": -4.74, "LAK": -4.91, "r²SCAN": -5.0, "PBEsol": -4.84}, "electron_barrier_of_the_clean_interface_eV": {"HSE06": 1.59, "LAK": 1.29, "r²SCAN": 1.24, "PBEsol": 1.04}, "shift_of_that_barrier_eV": {"HSE06": 0.01, "LAK": 0.0, "r²SCAN": 0.0, "PBEsol": -0.01}, "agreement_of_the_functionals": {"formation_energy": "the same sign in all, with a spread of 0.26 eV, or 5% of its mean size", "shift_of_the_barrier": "within 0.02 eV of zero in all, with a spread of 0.02 eV"}, "relaxed_structure": {"r²SCAN": {"bonds_angstrom": {"O259": {"W9": 2.06, "Zr239": 2.14, "W8": 2.19, "Zr244": 2.2}}, "largest_move_of_a_host_atom_angstrom": {"within 5 Å": 0.31, "beyond": 0.1}, "near_atoms_angstrom": {"O259": [0.0, 0.0, 0.0], "W9": [-1.17, 0.6, 1.58], "Zr239": [-1.61, -0.3, -1.39], "W8": [1.33, -0.87, 1.51], "Zr244": [1.73, 0.71, -1.16], "O231": [2.19, -1.24, -0.27], "O223": [0.16, -0.1, -2.68], "O254": [0.47, 2.77, -0.35], "O228": [-1.56, 1.65, -2.18], "O250": [-0.88, -3.17, -0.13], "W20": [0.97, 1.23, 3.09], "O252": [-3.17, -1.51, -0.44], "W24": [-0.89, -1.52, 3.09], "W12": [-3.07, -1.65, 1.5], "O222": [1.1, -2.71, -2.43], "O253": [3.32, 1.81, -0.5], "O219": [-1.39, -2.21, -2.83]}}}, "other_minima_without_the_electronic_search": {"r²SCAN": [{"eV_higher": 0.66, "bonded_to": "two W and two Zr"}, {"eV_higher": 1.23, "bonded_to": "two W and one Zr"}]}, "electrons": {"HSE06": {"oxide_edges_nearest_the_defect_in_the_clean_stack_eV": {"valence": -3.98, "conduction": 1.59}, "those_edges_as_the_layer_of_defects_shifts_them_eV": {"valence": -3.96, "conduction": 1.6}, "peaks_that_it_adds_in_that_gap": "none found", "bader_electrons_gained_by_the_electrode": -0.96, "bader_charges": {"O259": -1.35, "W9": 0.17, "Zr239": 2.52, "W8": 0.67, "Zr244": 2.59}, "their_changes_from_the_clean_stack": {"W9": 0.54, "Zr239": 0.2, "W8": 0.31, "Zr244": 0.15}, "spin_on_the_near_atoms_muB": 0.0, "shift_of_the_oxide's_bands_eV_by_distance_from_that_interface": {"4 Å": 0.02, "7 Å": 0.01, "9 Å": 0.01, "12 Å": 0.0, "14 Å": 0.0}}, "LAK": {"oxide_edges_nearest_the_defect_in_the_clean_stack_eV": {"valence": -3.28, "conduction": 1.29}, "those_edges_as_the_layer_of_defects_shifts_them_eV": {"valence": -3.28, "conduction": 1.3}, "peaks_that_it_adds_in_that_gap": "none found", "bader_electrons_gained_by_the_electrode": -0.99, "bader_charges": {"O259": -1.34, "W9": 0.16, "Zr239": 2.5, "W8": 0.66, "Zr244": 2.58}, "their_changes_from_the_clean_stack": {"W9": 0.54, "Zr239": 0.2, "W8": 0.31, "Zr244": 0.14}, "spin_on_the_near_atoms_muB": 0.0, "shift_of_the_oxide's_bands_eV_by_distance_from_that_interface": {"4 Å": 0.01, "7 Å": 0.0, "9 Å": 0.0, "12 Å": 0.0, "14 Å": 0.0}}, "r²SCAN": {"oxide_edges_nearest_the_defect_in_the_clean_stack_eV": {"valence": -3.21, "conduction": 1.24}, "those_edges_as_the_layer_of_defects_shifts_them_eV": {"valence": -3.21, "conduction": 1.24}, "peaks_that_it_adds_in_that_gap": "none found", "bader_electrons_gained_by_the_electrode": -0.95, "bader_charges": {"O259": -1.32, "W9": 0.17, "Zr239": 2.48, "W8": 0.66, "Zr244": 2.54}, "their_changes_from_the_clean_stack": {"W9": 0.53, "Zr239": 0.2, "W8": 0.31, "Zr244": 0.15}, "spin_on_the_near_atoms_muB": 0.0, "shift_of_the_oxide's_bands_eV_by_distance_from_that_interface": {"4 Å": 0.0, "7 Å": 0.0, "9 Å": 0.0, "12 Å": 0.0, "14 Å": 0.0}}, "PBEsol": {"oxide_edges_nearest_the_defect_in_the_clean_stack_eV": {"valence": -2.83, "conduction": 1.04}, "those_edges_as_the_layer_of_defects_shifts_them_eV": {"valence": -2.83, "conduction": 1.04}, "peaks_that_it_adds_in_that_gap": "none found", "bader_electrons_gained_by_the_electrode": -0.89, "bader_charges": {"O259": -1.27, "W9": 0.18, "Zr239": 2.37, "W8": 0.64, "Zr244": 2.43}, "their_changes_from_the_clean_stack": {"W9": 0.51, "Zr239": 0.19, "W8": 0.3, "Zr244": 0.15}, "spin_on_the_near_atoms_muB": 0.0, "shift_of_the_oxide's_bands_eV_by_distance_from_that_interface": {"4 Å": 0.0, "7 Å": 0.0, "9 Å": 0.0, "12 Å": 0.0, "14 Å": 0.0}}}, "run_times": ["survey of an interstitial's places with the learned potential PET-MAD (259 atoms): 220 s on 16 vCPUs (AMD EPYC).", "search of the defect's forms with the learned potential PET-MAD (259 atoms): 1,121 s on 16 vCPUs (AMD EPYC).", "relaxation with r²SCAN, 6 runs (258 to 259 atoms): 137 to 1,338 s each on 16 vCPUs (AMD EPYC, Intel Xeon).", "single point with r²SCAN, 4 runs (258 to 259 atoms): 341 to 911 s each on 32 vCPUs (AMD EPYC, Intel Xeon).", "relaxations with a learned potential, and not DFT (259 atoms): 16 s on one shared H100.", "single point with HSE06 (258 atoms): 244 s on one H100.", "single point with HSE06 (259 atoms): 242 s on one H200.", "single point with LAK, 2 runs (258 to 259 atoms): 1,555 to 2,048 s each on 32 vCPUs (AMD EPYC).", "single point with PBEsol, 2 runs (258 to 259 atoms): 601 to 696 s each on 32 vCPUs (AMD EPYC)."]}